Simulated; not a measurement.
{"formula": "TiSi", "space_group": "Pnma", "property": "Bader charges", "method": {"name": "r²SCAN, with Bader's analysis of the density", "program": "our DFT code", "known_error": "In our tests on over 100 crystals, our DFT code's and VASP's mean charges of an element differed by 0.01 e in the median, and by about 0.3 e at most, in perchlorates, where our DFT code's match a calculation with all the electrons."}, "notes": ["A Bader charge is not an oxidation state: in a salt it's usually smaller, and in an alloy it also counts how the atoms share the space.", "Our own script averages the atoms' charges, and gives any maximum of the density on a bond between two like atoms of a non-metal or metalloid to those atoms.", "Electrons between the atoms, as in an electride, count as an atom's unless the density has a maximum there."], "values": {"mean_charges_e": {"Ti": 1.26, "Si": -1.26}, "mean_basin_volumes_Å3": {"Ti": 10.6, "Si": 18.9}}, "structure": {"cell": {"a": 6.513, "b": 3.628, "c": 4.99}, "sites": [["Ti", "4c", 0.1759, 0.25, 0.1282], ["Si", "4c", 0.044, 0.25, 0.6449]], "relaxed_in": "r²SCAN", "starting_structure": "a calculated one from the Materials Project"}, "ground_state": {"method": "r²SCAN", "program": "our DFT code", "energy_above_hull_meV_per_atom": 0, "magnetic_order": "none"}, "run_times": {"this_property": ["Our DFT code, r²SCAN single point with Bader charges (8 atoms, 700 k-points): 25 s on 4 vCPUs (AMD EPYC)."]}}